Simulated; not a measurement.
{"formula": "LiGdF4", "space_group": "I4_1/a", "property": "the elastic constants, and the bulk, shear and Young's moduli, in a hybrid", "method": {"name": "small strains in a hybrid, starting from the crystal as relaxed in r²SCAN0", "program": "dft", "run_in": "r²SCAN0", "as_run": ["The DFT code strained the relaxed crystal in r²SCAN0. Its stresses aren't corrected for its coarse k-mesh, since r²SCAN may not hold this insulator's state."], "in_general": "The crystal is strained slightly along each independent direction, in the hybrid that relaxed it and its own magnetic order. Each cell's atoms are relaxed on a coarse k-mesh, and r²SCAN's change of stress on a fine one corrects for that, except in a magnetic or correlated insulator, or where a strain nearly closes r²SCAN's gap. The moduli are Hill's means at 0 K. The DFT code relaxes the crystal and each strained cell's atoms, and gives the stresses. Our own scripts combine them and fit the constants."}, "caution": "Some of these results are doubtful; see the notes after them.", "values": {"bulk_modulus_in_GPa": 87, "shear_modulus_in_GPa": 34, "Young's_modulus_in_GPa": 89}, "structure": {"origin_choice": 2, "cell": {"a": 5.182, "c": 10.942}, "sites": [["Li", "4a", 0, 0.25, 0.125], ["Gd", "4b", 0, 0.25, 0.625], ["F", "16f", 0.159, 0.0283, 0.7946]], "relaxed_in": "r²SCAN0", "starting_structure": "a calculated one, made by putting other elements into a structure from the Materials Project or the Crystallography Open Database and relaxing it with the learned potential PET-OMat"}, "notes_on_the_results": {"notes": ["The DFT code strained the relaxed crystal in r²SCAN0. Its stresses aren't corrected for its coarse k-mesh, since r²SCAN may not hold this insulator's state.", "Elastic constants in GPa (atoms relaxed under strains of about 1%, x along a and y in the plane of a and b): C₁₁ = 121, C₁₂ = 59.0, C₁₃ = 67.1, C₃₃ = 169, C₄₄ = 40.8, C₆₆ = 27.1, C₁₆ = 13.1.", "A polycrystal, by Hill's mean: bulk modulus 87.1 GPa, shear modulus 33.6 GPa, Young's modulus 89.4 GPa, Poisson's ratio 0.33."]}, "run_times": {"this_calculation": ["r²SCAN0 relaxation in a fixed cell for the elastic constants, 5 runs (12 atoms, 3×3×3 k-mesh, spin-polarised): from 21 s (3 steps) to 39 s (4 steps) on 16 vCPUs (AMD EPYC), summing to 2.4 min."]}}